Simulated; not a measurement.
{"formula": "K2AlF5·H2O", "space_group": "Cmcm", "property": "point defect", "of": {"defect": "interstitial O"}, "method": {"name": "r²SCAN supercell at one k-point, searched from several starting structures in PBEsol, corrected for its size, and set against HSE06's band edges", "program": "VASP 6.6.1, with our DFT code for the band edges and the permittivity, and pydefect 0.10.1 for the correction"}, "notes": ["Charges from +2 to −2 were calculated, in a supercell of 88 atoms whose images lie 11.0 Å apart. There, at one mean-value k-point, away from Γ, VASP relaxed 21 defect structures with PBEsol, and then, with r²SCAN, the best at each charge that the defect held. A relaxation stops, often at its first step in the second functional, once it is predicted to gain under 4 meV more in the first or 8 meV in the second, and that gain is counted. One that runs out of steps may have up to 50 meV left. The size correction (after Kumagai and Oba) uses a static permittivity of 5.5 to 6.1 by axis.", "Each charge's spin was chosen at a k-point that splits degenerate levels, and in PBEsol unless another came close there, so a higher one may be the true one. Only its likeliest places were calculated, so a lower one may have been missed. Only the nearest neighbours are listed, so longer bonds may be left out.", "The remaining notes are on the crystal's structure and ground state.", "The gap in r²SCAN is typically 20 to 30% too narrow, by our tests."], "caution": "Some of these results are doubtful; see the notes after them.", "values": {"stable_charges": null, "transition_levels": null, "formation_energy_with_fermi_level_at_valence_band_top_eV": null, "formation_energy_with_fermi_level_in_mid_gap_eV": null}, "structure": {"cell": {"a": 9.045, "b": 7.992, "c": 7.489}, "sites": [["K", "8g", 0.2161, 0.2809, 0.25], ["Al", "4a", 0, 0, 0], ["O", "4c", 0, 0.5315, 0.25], ["H", "8f", 0, 0.3938, 0.6474], ["F", "4c", 0, 0.0016, 0.25], ["F", "8e", 0.1967, 0, 0], ["F", "8f", 0, 0.2238, 0.5]], "relaxed_in": "r²SCAN", "starting_structure": "a measured one from the Crystallography Open Database"}, "ground_state": {"method": "r²SCAN", "program": "our DFT code", "energy_above_hull_meV_per_atom": 0, "magnetic_order": "none"}, "notes_on_the_results": {"notes": ["The band edges are HSE06's, by our DFT code, 8.4 eV apart. Aligned by the mean electrostatic potential, HSE06's valence-band top lies 0.98 eV below r²SCAN's, and its conduction-band bottom 0.27 eV above r²SCAN's, whose gap is 7.11 eV with the supercell's settings. Unless it is said below, a deep level stays put while those edges move, so its depth changes by that edge's shift.", "The defect's levels aren't settled, since at a charge of +2 a run didn't finish or didn't settle, and at a charge of −1 the whole cell rearranged. Started from the same rearrangement, the perfect supercell gains nothing that matters in PBEsol, so the rearrangement is the defect's own, and reaches too far for this cell.", "The study goes on without counting those runs of the defect, so none of the numbers below is settled. That leaves no calculated state at a charge of +2, though one there may be stable. It may lie far lower, so any formation energy below may be far too high, and any charge beyond those that were calculated is a guess. As the Fermi level rises through the gap, the defect's charge goes from +1 to 0, then −2. (+1/0) lies 1.45 eV above the valence-band top and 6.90 eV below the conduction-band bottom. (0/−2) lies 5.37 eV above the valence-band top and 2.99 eV below the conduction-band bottom. It takes more than one electron at once (negative U), and there the charge −1 lies 0.48 eV higher.", "At a charge of −2, it has 1 H at 1.15 Å and 2 Al at 1.82 Å, and one H atom has moved 1.2 Å towards it. At a charge of 0, it has 1 H at 0.99 Å. At a charge of +1, with one unpaired electron and 94% of the atoms' spin on two O, it has 1 H at 1.12 Å and 1 O at 1.33 Å, and one O atom has moved 0.8 Å away from it.", "Formation energy, not settled: 2.26 eV with the Fermi level in mid-gap (0.81 eV at the valence-band top and −3.71 eV at the conduction-band bottom), under the conditions of growth that favour the defect most, with a chemical potential, counted from the element at 0 K, of −1.10 eV for O, in equilibrium with O₂ gas at 1000 K and 1 bar. Under the conditions that favour it least, it costs 0.62 eV more. Where the energy is below zero, the defect would form until it had moved the Fermi level.", "At a charge of −2 the defect can capture a hole from the valence-band top, which frees 4.89 eV. Its luminescence isn't settled, since its levels aren't, so these numbers are only for information. The atoms then move, by 8.8 amu^½ Å in mass-weighted distance, and give 2.65 eV to phonons, so the emission peaks at 2.24 eV. Of that relaxation, 0.62 eV is the correction for the cell's size, mostly for the ions' polarisation beyond it. The motion and its forces are only those within the cell. By the forces that set off that motion, the phonons' mean energy is 43 meV, and so the Huang–Rhys factor is 62. That makes the band 0.79 eV wide at half its height in the cold, and 0.96 eV at 300 K. The two states' parabolas cross 0.47 eV up, which is the classical barrier to capture without light. Any error in HSE06's gap passes into these energies. This capture is at the level (−1/−2), 4.89 eV above the valence-band top and 3.46 eV below the conduction-band bottom. That isn't among the levels above, since the state at a charge of −1 misses being stable by 0.48 eV where it comes nearest. In that state, with one unpaired electron and 73% of the atoms' spin on one O, it has 2 Al at 1.84 to 1.96 Å and 1 F at 2.02 Å, and one F atom has moved 1.5 Å away from it.", "At a charge of +2, −1 and −2 at least one starting structure didn't settle, or rearranged the whole cell, and is left out.", "These further numbers aren't settled. Another state at a charge of −1 isn't counted, since the whole cell rearranged. If it is counted, then by r²SCAN's own states, at +1, 0, −1 and −2, the uncounted state at a charge of −1 misses being stable by 0.57 eV."], "on_the_method": {"known_error": "This sort of defect wasn't checked systematically, but donors' levels deeper than 0.1 eV were 0.4 eV from measured ones on average, and anion vacancies' 0.6 eV; formation energies were 0.5 eV off for Schottky and Frenkel pairs, nearly all in halides, and a like calculation of neutral oxygen vacancies was 0.8 eV off."}}, "run_times": {"this_property": ["Our DFT code, r²SCAN single point (22 atoms, 36 k-points): 26 s on 4 vCPUs (Intel Xeon).", "Our DFT code, HSE06 single point (22 atoms, 3×3×3 k-mesh): 17 s on 16 vCPUs (AMD EPYC).", "Our DFT code, r²SCAN single point with band energies (22 atoms, 64 k-points, bands at 4 k-points): 22 s on 4 vCPUs (Intel Xeon).", "Our DFT code, r²SCAN DFPT Γ-point phonons, permittivity and Born charges with their ground state (22 atoms, 36 k-points, further k-points of its own for the field's response): 30 s on 16 vCPUs (AMD EPYC).", "pydefect, finite-size charge corrections, 12 runs: 1 to 3 s each on 4 vCPUs, summing to 24 s.", "Its runs, timed or not, include those on the perfect crystal, and any on an element, but not those behind its hull of competing phases."]}}